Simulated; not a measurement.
{"formula": "C5H4N2O5Pb", "space_group": "P2_1/c", "property": "one free layer's structure and bands, and the energy to peel it off the crystal", "method": {"name": "r²SCAN+rVV10, with HSE06 for the gap that is marked so", "program": "dft", "known_error": "In our tests its exfoliation energies lay within the wide scatter of measurements for three crystals and 35% under the one measurement for a fourth, the gaps of 11 monolayers were on average a fifth narrower than tunnelling spectra give on a substrate (which itself narrows them), and the ionisation energies of three dichalcogenides were within 0.15 eV of the usual values on a substrate, so that with the narrow gaps their affinities came out 0.4 to 0.6 eV too large, while wide-gap BN's ionisation energy was 1.5 eV too small. Those tests were all without HSE06."}, "notes": ["Energies are for each Å² that the layer has in the crystal.", "The layers touch through hydrogen atoms and may be held by hydrogen bonds, which hold none of the crystals in our tests.", "X lies along the layer's a, and Y along its b.", "Here k is in the reciprocal vectors of the layer's cell.", "The layer's other figures leave out spin–orbit coupling.", "The shortest contact between the crystal's layers is O–H.", "The layer was relaxed with about 14 Å of vacuum between its images, keeping its symmetry, and wasn't tested for distortions or unstable vibrations. Its cell is converged to about 0.3% by its stress, with any steps made between relaxations in fixed cells.", "The space group and the ground state are the bulk crystal's, as are the sizes of the errors in the later notes, though their warnings about the method hold for the layer too.", "The remaining notes are on the crystal's structure and ground state.", "Another structure of this formula may hold other molecules, as an isomer does, and then isn't a form of the same compound.", "The gap in r²SCAN+rVV10 is typically 20 to 30% too narrow, by our tests."], "caution": "Some of these results are doubtful; see the notes after them.", "values": {"exfoliation_energy_meV_per_Å2": null, "exfoliation_energy_without_relaxing_the_layer_meV_per_Å2": 40.1, "layer_band_gap_eV": null, "layer_spacing_in_the_crystal_Å": 3.15, "shortest_contact_between_layers_Å": 1.64}, "structure": {"free_layer": {"layer_group_in_its_standard_setting": "p2_1/b11", "cell": {"a": 13.122, "b": 14.566, "gamma": 90.0}, "columns": ["element", "x", "y", "height_Å"], "atoms": [["Pb", 0.1581, 0.9048, -0.945], ["Pb", 0.6581, 0.5952, -0.945], ["Pb", 0.3419, 0.4048, 0.945], ["Pb", 0.8419, 0.0952, 0.945], ["C", 0.1748, 0.2547, -0.392], ["C", 0.6748, 0.2453, -0.392], ["C", 0.1124, 0.4032, -0.201], ["C", 0.6124, 0.0968, -0.201], ["C", 0.0022, 0.7273, -0.188], ["C", 0.5022, 0.7727, -0.188], ["C", 0.4168, 0.6141, -0.125], ["C", 0.9168, 0.8859, -0.125], ["C", 0.0832, 0.2141, -0.057], ["C", 0.5832, 0.2859, -0.057], ["C", 0.4168, 0.7142, 0.057], ["C", 0.9168, 0.7858, 0.057], ["C", 0.0832, 0.1141, 0.125], ["C", 0.5832, 0.3859, 0.125], ["C", 0.4978, 0.2273, 0.188], ["C", 0.9978, 0.2727, 0.188], ["C", 0.3876, 0.9032, 0.201], ["C", 0.8876, 0.5968, 0.201], ["C", 0.3252, 0.7547, 0.392], ["C", 0.8252, 0.7453, 0.392], ["O", 0.3932, 0.416, -1.339], ["O", 0.8932, 0.084, -1.339], ["O", 0.4766, 0.5781, -0.999], ["O", 0.9766, 0.9219, -0.999], ["O", 0.1466, 0.0681, -0.531], ["O", 0.6466, 0.4319, -0.531], ["O", 0.0911, 0.7512, -0.482], ["O", 0.5911, 0.7488, -0.482], ["O", 0.1256, 0.4872, -0.17], ["O", 0.6256, 0.0128, -0.17], ["O", 0.3744, 0.9872, 0.17], ["O", 0.8744, 0.5128, 0.17], ["O", 0.4089, 0.2512, 0.482], ["O", 0.9089, 0.2488, 0.482], ["O", 0.3534, 0.5681, 0.531], ["O", 0.8534, 0.9319, 0.531], ["O", 0.0234, 0.0781, 0.999], ["O", 0.5234, 0.4219, 0.999], ["O", 0.1068, 0.916, 1.339], ["O", 0.6068, 0.584, 1.339], ["N", 0.1921, 0.3448, -0.447], ["N", 0.6921, 0.1552, -0.447], ["N", 0.4824, 0.8652, -0.042], ["N", 0.9824, 0.6348, -0.042], ["N", 0.0176, 0.3652, 0.042], ["N", 0.5176, 0.1348, 0.042], ["N", 0.3079, 0.8448, 0.447], ["N", 0.8079, 0.6552, 0.447], ["H", 0.3287, 0.4195, -1.801], ["H", 0.8287, 0.0805, -1.801], ["H", 0.4255, 0.4781, -1.358], ["H", 0.9255, 0.0219, -1.358], ["H", 0.2403, 0.2108, -0.566], ["H", 0.7403, 0.2892, -0.566], ["H", 0.0409, 0.5885, -0.162], ["H", 0.5409, 0.9115, -0.162], ["H", 0.4591, 0.0885, 0.162], ["H", 0.9591, 0.4115, 0.162], ["H", 0.2597, 0.7108, 0.566], ["H", 0.7597, 0.7892, 0.566], ["H", 0.0745, 0.9781, 1.358], ["H", 0.5745, 0.5219, 1.358], ["H", 0.1713, 0.9195, 1.801], ["H", 0.6713, 0.5805, 1.801]], "relaxed_in": "r²SCAN+rVV10"}, "bulk_crystal": {"cell": {"a": 6.99, "b": 16.444, "c": 6.324, "beta": 111.05}, "sites": [["Pb", "4e", 0.2238, 0.0694, 0.4686], ["C", "4e", 0.0791, 0.7486, 0.7792], ["C", "4e", 0.2373, 0.6126, 0.8464], ["C", "4e", 0.2535, 0.6299, 0.3346], ["C", "4e", 0.2556, 0.7013, 0.8458], ["C", "4e", 0.449, 0.7424, 0.9114], ["O", "4e", 0.0601, 0.5808, 0.7923], ["O", "4e", 0.2447, 0.0717, 0.0917], ["O", "4e", 0.2595, 0.5542, 0.3297], ["O", "4e", 0.3754, 0.2127, 0.526], ["O", "4e", 0.3946, 0.5674, 0.9037], ["N", "4e", 0.0723, 0.6707, 0.2719], ["N", "4e", 0.4324, 0.6738, 0.4019], ["H", "4e", 0.0693, 0.2188, 0.7739], ["H", "4e", 0.1151, 0.0824, 0.9623], ["H", "4e", 0.2867, 0.019, 0.0495], ["H", "4e", 0.4357, 0.1409, 0.072]], "relaxed_in": "r²SCAN+rVV10", "starting_structure": "a measured one from the Crystallography Open Database"}}, "ground_state": {"method": "r²SCAN+rVV10", "program": "dft", "energy_above_hull_meV_per_atom": 95, "magnetic_order": "none"}, "notes_on_the_results": {"notes": ["As the free layer relaxes it breaks or forms bonds (O–Pb goes from 2.65 to 3.64 Å), so it's no longer the crystal's layer. So the relaxed layer's figures are unreliable, and none is given as a value. Its structure is given as its runs left it.", "The layer changes its shape when it's freed, with atoms moving by up to 1.1 Å.", "In the search for a better stacking of the layers, at least one stacking formed or broke a bond as its atoms relaxed, and is counted as it was before that.", "The layer's gap comes out indirect, with its valence top at a point 0.3 of the way from Γ to X and its conduction bottom at a point 0.7 of the way from Γ to Y, but by under 0.1 eV, too little for the method to settle.", "In HSE06, by the DFT code, at the same positions and without spin–orbit coupling, the layer's gap is 4.62 eV, direct or nearly so. The crystal's gap in HSE06 is 3.84 eV.", "In the DFT code's r²SCAN+rVV10, the layer's gap is 3.71 eV with spin–orbit coupling and 3.80 eV without.", "The remaining notes are on the crystal's structure and ground state.", "Another structure of this formula, a measured one (COD 2015677) in space group P2_1/c too but with its atoms arranged differently, lies 26 meV per atom above the crystal."]}, "run_times": {"this_property": ["r²SCAN+rVV10 single point, 16 runs (68 atoms): from 19 s (2 k-points, cell with vacuum) to 40 s (36 k-points) on 16 vCPUs (AMD EPYC), summing to 7.3 min.", "r²SCAN+rVV10 relaxation in a fixed cell, 13 runs (68 atoms): from 36 s (4 k-points, cell with vacuum, 9 steps) to 3.0 min (36 k-points, 22 steps) on 16 vCPUs (AMD EPYC), summing to 18 min.", "r²SCAN+rVV10 single point with band energies, 4 runs (68 atoms, 4 k-points, cell with vacuum): from 86 s to 1.9 min (both of those: bands at 43 k-points) on 16 vCPUs (AMD EPYC), summing to 6.9 min.", "HSE06 single point with band energies, 2 runs (68 atoms): 26 s (10 k-points, bands at 2 k-points) and 77 s (2 k-points, bands at 4 k-points, cell with vacuum) on 32 vCPUs (AMD EPYC).", "r²SCAN+rVV10+SOC single point with band energies (68 atoms, 2 k-points, bands at 14 k-points, cell with vacuum): 2.2 min on 16 vCPUs (AMD EPYC).", "Together these used 10 vCPU-hours."]}}